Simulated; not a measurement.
{"formula": "PbMo6Se8", "space_group": "R-3", "property": "plasma frequency and Fermi velocity", "method": {"name": "r²SCAN", "program": "The DFT code and BoltzTraP2 26.3.1", "known_error": "In our tests on 28 metals, its plasma frequencies missed the measured ones by 13% in the median and were mostly too high, most of all in the magnets Fe and FeSn, at 1.7 and 2.6 times the measured."}, "notes": ["BoltzTraP2 interpolated the bands from 120 irreducible k-points. The sums over the Fermi surface are at 300 K, without spin–orbit coupling. The plasma frequency is Drude's, unscreened. All electrons are taken to have one mean free path λ, which isn't calculated. Correlations that make electrons heavier are left out."], "values": {"plasma_frequency_eV": 1.24, "rms_fermi_velocity_1e5_m_per_s": 1.77, "resistivity_times_mean_free_path_1e-16_ohm_m2": 60.9, "lowest_plasma_frequency_eV": 1.14, "highest_plasma_frequency_eV": 1.42, "resistivity_times_mean_free_path_along_best_axis_1e-16_ohm_m2": 48.8, "resistivity_times_mean_free_path_along_worst_axis_1e-16_ohm_m2": 69.6}, "structure": {"cell": {"a": 9.652, "c": 12.051}, "sites": [["Pb", "3a", 0, 0, 0], ["Mo", "18f", 0.0134, 0.1655, 0.4083], ["Se", "6c", 0, 0, 0.2434], ["Se", "18f", 0.0052, 0.3716, 0.2508]], "relaxed_in": "r²SCAN", "starting_structure": "a calculated one from the Materials Project"}, "ground_state": {"method": "r²SCAN", "program": "dft", "energy_above_hull_meV_per_atom": 1, "magnetic_order": "none"}, "notes_on_the_results": {"notes": ["The plasma frequency is 1.14 eV in the ab plane and 1.42 along c, with a root mean square of 1.24. On their own k-mesh, these sums have 0.41 states per eV and atom at the Fermi level.", "The resistivity times λ is 69.6 × 10⁻¹⁶ Ω m² in the ab plane and 48.8 along c, with a harmonic mean of 60.9.", "The remaining notes are on the crystal's structure and ground state.", "The ground state's Fermi level lies about 0.2 eV below a gap of about 1.0 eV, with 2 holes between them for every 15 atoms."]}, "run_times": {"this_property": ["r²SCAN single point with band energies, 3 runs (15 atoms, 128 k-points): from 12 s (bands at 46 k-points) to 28 s (bands at 320 k-points) on 16 vCPUs (AMD EPYC), summing to 65 s.", "BoltzTraP2, band interpolation and Boltzmann transport, 2 runs (15 atoms, 4 bands): 2 s (46 irreducible k-points) and 2 s (120 irreducible k-points) on 4 vCPUs (AMD EPYC).", "Together these used 18 vCPU-minutes."]}}